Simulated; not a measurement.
{"material": "amorphous SiO₂/largely crystalline HfO₂ with an oxide layer of 50% Gd and 50% Y", "family": "dipole layers between amorphous silica and largely crystalline hafnia", "design": {"dopant": "Y", "codopant": "Gd", "share": 50}, "added_cations_1e14_per_cm2": {"Gd": 3.63, "Y": 3.63}, "method": "Learned potentials made this structure. NEP89 quenched the two films, and PET-MAD relaxed them, and then, with every mass set to 25 u, melted the middle of the stack at 5000 K, held it at 3200 K for 4.5 ps, cooled it to 1400 K in 9 ps and then to 100 K, and relaxed it. r²SCAN in VASP at 420 eV (PAW, Γ point, dipole correction) then relaxed it for up to 12 steps, towards 0.12 eV/Å. Atoms tagged 0 stayed where the potentials put them, and those tagged 2 moved as one body. A threshold shift is the vacuum step of a blank, which is the same stack with a layer of HfO₂, less this stack's. The learned potential is poor for open 4f shells, so it melted Y in place of Gd, and only the DFT relaxation tells the two apart. There Gd is trivalent, with its 4f electrons held in the core, so their levels are left out of the gap. Our DFT code has no PAW file of Eu, Gd or Yb with 4f in the core, so VASP calculated these cells. The undoped ones are our DFT code's.", "check_against_measurements": "This method missed its check: for six elements, differences between mean shifts were 0.32 V off, where 0.25 was allowed and predicting no change gives 0.44. That supports a large change's direction, and not its size. The other quantities are unchecked. Measured with Gd alone, in other stacks: about −0.35 V from a cap of unknown dose, though +0.11 V without the gate's silicon overlayer (Caraveo-Frescas et al., Applied Physics Letters, 2012). Measured with Y alone, in other stacks: −0.14 V for 0.1 nm of its oxide, and −0.22 V for 0.7 nm (Zheng et al., IEEE Transactions on Electron Devices, 2022).", "limits": "There is no silicon channel, gate metal or fixed charge, and the layer was put at the interface by hand. The potentials have no explicit long-range electrostatics. PET-MAD's energies favour large dipoles more than r²SCAN's do, so it probably exaggerates differences between layers. The slab's free faces can set its gap. The melt's height is fixed by an assumed volume for each oxide, which the added thickness mostly repeats.", "note": "This is one small glass. Its step scatters from glass to glass by 0.6 to 1.2 V, depending on the layer, so only the mean of many is a prediction. A state's shares are of its weight inside VASP's PAW spheres, and another division would give other shares.", "zero_of_the_shifts": "The blank only adds HfO₂ to HfO₂, which should shift nothing, yet its vacuum step lies 0.26 ± 0.05 V from that of the stack with no layer, for an unknown cause. So the zero of these shifts is unsure by about that much, and those from the blank were mostly more negative than the measured ones.", "threshold_shift_of_all_cells_V": {"mean": -0.5, "standard_error": 0.072, "cells": 128, "mean_from_the_stack_with_no_layer": -0.236}, "r2SCAN": {"vacuum_step_hafnia_less_silica_eV": -1.611, "slab_gap_eV": 4.077, "highest_filled_state_shares": {"O": 0.96, "Si": 0.0, "Hf": 0.0, "Gd": 0.03, "Y": 0.01}, "lowest_empty_state_shares": {"O": 0.21, "Si": 0.0, "Hf": 0.5, "Gd": 0.26, "Y": 0.03}, "threshold_shift_V": -0.244, "largest_force_left_eV_per_angstrom": 0.108, "dopants": {"Gd": {"effective_coordination_number": 5.3, "oxygen_bond_angstrom": 2.281, "share_of_its_oxygens_on_Si": 0.48, "share_of_its_oxygens_on_Hf": 0.52}, "Y": {"effective_coordination_number": 5.94, "oxygen_bond_angstrom": 2.302, "share_of_its_oxygens_on_Si": 0.48, "share_of_its_oxygens_on_Hf": 0.57}}, "Si_O_Si_bridges": 41, "oxygens_on_one_Si": 14, "O_O_bonds": 0}, "structure_from_the_learned_potentials": {"cell_angstrom": [10.5, 10.5, 29.0], "elements": "O O O O O O O O O O Si O O Si O Si O Si Si Si O O Si O Si Si O O O O O O O O O Si Si Si Si O O O O Si Si Si Si O O O O O O Si O Si Si Si O Si Si O O O Si O O O O O O O Hf O O Hf O O O Hf Hf O Hf O Hf Hf Hf Hf O Hf O O Hf O O O Hf Hf Hf O O O O O O O O O O O O Hf Hf O Hf Hf O O O Hf O O Hf O O O O O Hf O O O O O O Hf O O Hf O O O O Hf Gd O O Gd Y O Y O Gd Gd Y O O O O Y O O O O", "tags": "00000010100110011001011100111000000101111111001101010010101110101011111111121122221111221121212211222221111222121122121111112121212212212211222211111111111111111111", "positions_angstrom": [[5.554, 1.892, 6.119], [6.562, 4.452, 5.611], [10.26, 9.547, 7.557], [0.335, 1.472, 8.675], [4.855, 10.169, 7.484], [3.696, 0.195, 5.143], [0.424, 2.723, 13.445], [0.95, 10.071, 5.23], [1.56, 8.365, 12.115], [6.982, 8.707, 7.585], [5.445, 3.518, 6.414], [1.824, 5.069, 12.374], [5.023, 8.581, 12.878], [2.313, 3.588, 6.047], [0.058, 5.784, 7.822], [3.496, 7.52, 9.544], [10.036, 4.348, 17.815], [0.138, 5.9, 6.208], [1.889, 1.726, 8.279], [4.318, 7.177, 12.568], [4.656, 7.613, 8.389], [10.47, 6.422, 10.333], [3.009, 5.378, 16.79], [7.979, 3.785, 9.564], [2.177, 0.62, 5.603], [10.296, 10.442, 8.885], [6.382, 3.743, 11.718], [4.806, 1.013, 11.358], [8.874, 3.183, 11.94], [8.821, 9.131, 5.526], [3.919, 3.954, 5.956], [5.776, 3.847, 8.003], [0.394, 7.495, 5.858], [2.238, 0.575, 7.212], [6.264, 9.827, 5.343], [6.189, 0.311, 10.883], [7.304, 8.705, 5.971], [3.257, 1.411, 11.106], [0.909, 5.814, 9.221], [2.725, 2.758, 11.868], [9.012, 10.207, 9.974], [6.232, 5.659, 9.948], [3.928, 6.948, 11.002], [2.488, 4.256, 11.162], [7.601, 5.665, 6.054], [6.919, 4.729, 8.807], [8.807, 9.78, 11.588], [3.326, 6.796, 13.736], [7.612, 5.646, 7.676], [4.065, 4.513, 10.852], [9.173, 5.46, 5.607], [8.785, 8.178, 12.067], [2.057, 3.175, 7.595], [10.387, 9.056, 6.014], [3.18, 9.038, 9.976], [5.102, 0.3, 6.0], [5.527, 5.032, 11.267], [5.566, 8.991, 8.349], [2.267, 6.706, 8.921], [1.938, 9.42, 10.963], [7.627, 3.022, 10.954], [7.103, 7.134, 5.516], [5.657, 6.104, 12.544], [1.957, 2.213, 5.181], [9.445, 3.45, 13.447], [1.336, 4.87, 5.697], [5.91, 9.661, 9.782], [9.736, 5.026, 13.758], [7.161, 10.049, 11.986], [1.565, 4.404, 9.841], [2.909, 1.626, 9.537], [7.14, 1.561, 10.478], [4.791, 9.283, 17.2], [8.392, 7.068, 20.198], [8.293, 1.849, 20.176], [1.307, 7.236, 22.324], [4.763, 6.84, 20.239], [2.923, 6.592, 17.891], [8.307, 5.87, 23.8], [10.057, 4.571, 23.429], [4.81, 1.987, 22.328], [4.81, 5.867, 23.797], [2.772, 1.01, 16.022], [9.95, 6.976, 18.006], [2.973, 0.46, 19.779], [6.352, 6.173, 16.332], [6.555, 9.819, 23.426], [6.56, 4.574, 23.427], [9.903, 9.546, 18.082], [6.435, 5.715, 19.758], [6.556, 8.347, 22.035], [9.649, 0.067, 12.69], [1.306, 1.985, 22.329], [1.236, 1.825, 20.13], [1.306, 8.676, 23.85], [8.305, 0.618, 23.804], [1.138, 2.921, 18.24], [6.678, 0.602, 19.698], [10.055, 9.821, 23.428], [3.058, 3.096, 22.043], [10.057, 3.097, 22.041], [8.304, 8.676, 23.847], [4.811, 3.427, 23.854], [1.778, 5.326, 15.759], [4.818, 1.379, 20.164], [1.304, 4.46, 19.715], [2.913, 4.091, 17.808], [4.804, 0.618, 23.799], [10.057, 8.346, 22.037], [3.057, 8.348, 22.037], [3.719, 2.639, 15.322], [8.307, 7.235, 22.322], [10.115, 5.668, 19.597], [1.268, 9.811, 19.878], [4.806, 7.235, 22.323], [3.058, 4.571, 23.43], [1.346, 6.947, 20.105], [1.308, 5.866, 23.798], [7.827, 6.618, 15.108], [8.318, 3.155, 18.341], [6.847, 6.883, 18.118], [8.232, 4.566, 19.741], [8.322, 8.407, 18.667], [1.152, 2.307, 16.165], [8.308, 3.428, 23.854], [6.984, 4.31, 17.135], [10.054, 5.818, 21.842], [3.714, 9.337, 18.929], [8.307, 1.984, 22.329], [4.774, 0.619, 16.605], [1.306, 3.425, 23.857], [3.05, 0.569, 21.843], [2.368, 0.252, 11.758], [3.057, 5.82, 21.843], [10.053, 0.569, 21.844], [3.124, 5.538, 19.716], [4.807, 8.675, 23.85], [6.554, 0.569, 21.843], [10.051, 0.403, 19.699], [9.893, 1.803, 18.204], [1.304, 0.616, 23.802], [6.559, 5.819, 21.84], [6.56, 3.098, 22.04], [3.056, 9.822, 23.428], [1.449, 8.373, 18.308], [8.683, 2.636, 14.606], [8.334, 9.799, 20.106], [2.154, 8.533, 14.375], [5.02, 3.016, 17.259], [2.697, 1.481, 18.057], [9.962, 5.961, 15.821], [0.293, 7.55, 14.677], [6.998, 7.996, 13.412], [10.221, 1.014, 14.553], [0.097, 6.697, 12.401], [5.586, 7.996, 15.856], [1.754, 0.202, 14.522], [0.853, 9.706, 9.848], [6.721, 1.912, 18.164], [2.166, 3.721, 14.188], [4.948, 4.468, 19.305], [4.518, 5.229, 16.193], [6.567, 9.551, 18.323], [2.783, 9.233, 16.474]]}, "structure_after_r2SCAN": {"cell_angstrom": [10.5, 10.5, 29.0], "elements": "O O O O O O O O O O Si O O Si O Si O Si Si Si O O Si O Si Si O O O O O O O O O Si Si Si Si O O O O Si Si Si Si O O O O O O Si O Si Si Si O Si Si O O O Si O O O O O O O Hf O O Hf O O O Hf Hf O Hf O Hf Hf Hf Hf O Hf O O Hf O O O Hf Hf Hf O O O O O O O O O O O O Hf Hf O Hf Hf O O O Hf O O Hf O O O O O Hf O O O O O O Hf O O Hf O O O O Hf Gd O O Gd Y O Y O Gd Gd Y O O O O Y O O O O", "tags": "00000010100110011001011100111000000101111111001101010010101110101011111111121122221111221121212211222221111222121122121111112121212212212211222211111111111111111111", "positions_angstrom": [[5.554, 1.892, 6.119], [6.562, 4.452, 5.611], [10.26, 9.547, 7.557], [0.335, 1.472, 8.675], [4.855, 10.169, 7.484], [3.696, 0.195, 5.143], [0.385, 2.603, 13.368], [0.95, 10.071, 5.23], [1.534, 8.314, 11.98], [6.982, 8.707, 7.585], [5.445, 3.518, 6.414], [1.788, 5.086, 12.317], [4.917, 8.678, 12.689], [2.313, 3.588, 6.047], [0.058, 5.784, 7.822], [3.469, 7.55, 9.495], [10.191, 4.38, 17.49], [0.138, 5.9, 6.208], [1.889, 1.726, 8.279], [4.31, 7.213, 12.461], [4.656, 7.613, 8.389], [10.419, 6.356, 10.299], [3.138, 5.427, 16.414], [7.985, 3.798, 9.578], [2.177, 0.62, 5.603], [10.296, 10.442, 8.885], [6.449, 3.796, 11.766], [4.751, 0.997, 11.383], [8.82, 2.948, 11.946], [8.821, 9.131, 5.526], [3.919, 3.954, 5.956], [5.776, 3.847, 8.003], [0.394, 7.495, 5.858], [2.238, 0.575, 7.212], [6.264, 9.827, 5.343], [6.132, 0.328, 10.861], [7.304, 8.705, 5.971], [3.217, 1.409, 11.084], [0.914, 5.843, 9.193], [2.666, 2.768, 11.797], [9.051, 10.315, 10.023], [6.225, 5.66, 9.934], [3.859, 6.909, 10.929], [2.513, 4.302, 11.129], [7.601, 5.665, 6.054], [6.919, 4.729, 8.807], [8.804, 9.836, 11.608], [3.368, 6.807, 13.658], [7.612, 5.646, 7.676], [4.116, 4.491, 10.953], [9.173, 5.46, 5.607], [8.748, 8.221, 11.967], [2.057, 3.175, 7.595], [10.387, 9.056, 6.014], [3.217, 9.077, 9.947], [5.102, 0.3, 6.0], [5.575, 5.057, 11.285], [5.566, 8.991, 8.349], [2.196, 6.821, 8.868], [1.936, 9.411, 10.888], [7.596, 2.989, 10.931], [7.103, 7.134, 5.516], [5.687, 6.204, 12.484], [1.957, 2.213, 5.181], [9.443, 3.367, 13.393], [1.336, 4.87, 5.697], [5.913, 9.648, 9.786], [9.747, 4.956, 13.579], [7.15, 10.151, 11.972], [1.673, 4.472, 9.766], [2.926, 1.618, 9.509], [7.002, 1.602, 10.373], [4.942, 9.272, 16.868], [8.501, 7.1, 19.791], [8.449, 1.882, 19.74], [1.453, 7.271, 21.882], [4.918, 6.862, 19.813], [3.112, 6.663, 17.494], [8.452, 5.906, 23.358], [10.203, 4.606, 22.987], [4.955, 2.022, 21.885], [4.955, 5.903, 23.354], [2.965, 1.021, 15.739], [10.041, 7.013, 17.677], [3.149, 0.495, 19.371], [6.451, 6.163, 15.992], [6.701, 9.855, 22.984], [6.705, 4.61, 22.985], [9.977, 9.613, 17.623], [6.592, 5.724, 19.334], [6.701, 8.382, 21.592], [9.576, 0.017, 12.835], [1.452, 2.02, 21.886], [1.369, 1.868, 19.716], [1.451, 8.711, 23.407], [8.451, 0.653, 23.362], [1.314, 2.989, 17.912], [6.82, 0.645, 19.27], [10.201, 9.857, 22.985], [3.204, 3.132, 21.601], [10.203, 3.132, 21.599], [8.45, 8.712, 23.404], [4.956, 3.462, 23.411], [1.829, 5.326, 15.499], [4.982, 1.451, 19.746], [1.45, 4.524, 19.358], [3.057, 4.176, 17.487], [4.949, 0.653, 23.357], [10.203, 8.382, 21.595], [3.203, 8.384, 21.595], [3.863, 2.635, 15.009], [8.452, 7.27, 21.88], [10.25, 5.694, 19.241], [1.41, 9.893, 19.385], [4.952, 7.271, 21.88], [3.204, 4.606, 22.987], [1.468, 6.998, 19.704], [1.453, 5.902, 23.355], [7.936, 6.625, 14.844], [8.468, 3.18, 17.939], [6.936, 6.96, 17.738], [8.377, 4.59, 19.348], [8.433, 8.444, 18.275], [1.355, 2.377, 15.912], [8.454, 3.463, 23.412], [7.104, 4.403, 16.876], [10.2, 5.854, 21.399], [3.967, 9.399, 18.631], [8.453, 2.02, 21.887], [4.952, 0.586, 16.247], [1.452, 3.46, 23.414], [3.195, 0.604, 21.4], [2.296, 0.252, 11.7], [3.203, 5.855, 21.401], [10.198, 0.604, 21.402], [3.297, 5.581, 19.306], [4.952, 8.711, 23.408], [6.7, 0.605, 21.401], [10.179, 0.446, 19.258], [10.05, 1.834, 17.762], [1.45, 0.652, 23.359], [6.704, 5.855, 21.397], [6.705, 3.133, 21.598], [3.201, 9.858, 22.985], [1.515, 8.377, 17.877], [8.746, 2.713, 14.704], [8.482, 9.842, 19.69], [2.163, 8.577, 14.153], [5.126, 3.028, 16.931], [2.963, 1.617, 17.721], [10.004, 5.911, 15.614], [0.327, 7.568, 14.579], [6.932, 8.188, 13.366], [10.224, 0.985, 14.708], [-0.01, 6.712, 12.323], [5.736, 8.025, 15.48], [1.78, 0.264, 14.375], [0.852, 9.639, 9.773], [6.889, 1.934, 17.745], [2.138, 3.634, 14.022], [5.084, 4.487, 18.946], [4.636, 5.227, 15.808], [6.726, 9.603, 17.916], [2.944, 9.298, 16.212]]}, "run_times": ["melt and quench of 2 cells with the learned potential PET-MAD, 64 runs (164 atoms): 1,919 to 4,267 s each on 4 vCPUs (AMD EPYC, Intel Xeon).", "r²SCAN relaxation in VASP, 128 runs (164 atoms): 941 to 3,904 s each on 16 vCPUs (AMD EPYC, Intel Xeon).", "HSE06 single point in VASP, 4 runs (164 atoms): 1,253 to 2,311 s each on 16 vCPUs (AMD EPYC, Intel Xeon)."]}